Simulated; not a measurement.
{"formula": "Co3Rh2Ir4", "space_group": "C2/m", "property": "magnetic ground state among collinear orders", "method": {"name": "r²SCAN", "program": "dft", "known_error": "On metals of V to Ni other than oxides and halides in our tests, it told rightly whether a magnet has a net moment or is an antiferromagnet in 82 of 96, made strong magnets' net moments 14% too large on average, and gave moments to 13 of 22 that have no magnetic order. Its competing phases and elements may have used any of our builds. Put on one zero, their energies agreed within 0.13 meV per atom in nine of ten, but about one magnetic run in fifty ended in another state."}, "notes": ["The moments are spins alone, and a site's is that within a sphere whose radius is about 0.4 of its atom's shortest bond.", "A label such as Co1 counts that element's sites, in the structure's order.", "The values with spin–orbit coupling rest on a further run, with no atom moved and the spins started along c. All the others leave it out.", "Moments that are too large can reverse the polarisation's sign, as they do in iron.", "r²SCAN puts the magnetic metals Cr, Fe and Co too low in energy beside many of their compounds, so one that has been made can seem unstable, most of all where that element is among its competing phases.", "In our tests r²SCAN made most magnetic metals' net moments too large, a few by over half. A weak moment can be several times too large, and even a large one may not be real."], "caution": "Some of these results are doubtful; see the notes after them.", "structure": {"cell": {"a": 8.794, "b": 2.678, "c": 10.903, "beta": 112.82}, "sites": [["Co", "2a", 0, 0, 0], ["Co", "4i", 0.1198, 0, 0.4484], ["Rh", "4i", 0.4374, 0, 0.7741], ["Ir", "4i", 0.2222, 0, 0.8894], ["Ir", "4i", 0.3445, 0, 0.3427]], "relaxed_in": "r²SCAN", "starting_structure": "a calculated one from the Alexandria database"}, "values": {"magnetic_order": "ferromagnetic", "kind_of_order_is_decided_in_this_method": true, "net_moment_μB_per_formula_unit": 7.3, "magnetisation_T": 0.72, "site_moments_μB": {"Co1": 2.07, "Co2": 2.07, "Rh": 0.2, "Ir1": 0.14, "Ir2": 0.38}, "spin_polarisation_at_fermi_level_percent": -21, "with_spin_orbit": {"sizes_of_spin_moments_μB": {"Co": 2.05, "Rh": 0.21, "Ir": {"from": 0.14, "to": 0.36}}, "net_spin_moment_μB_per_formula_unit": 7.18}, "without_it_on_the_same_k_points": {"sizes_of_spin_moments_μB": {"Co": 2.06, "Rh": 0.2, "Ir": {"from": 0.15, "to": 0.38}}, "net_spin_moment_μB_per_formula_unit": 7.31}, "list_of_orders": [{"order": "parallel spins", "energy_meV_per_magnetic_atom": 0}, {"order": "spins opposed in none of the Co2–Co2 pairs at 2.51 Å, none at 2.75 Å and all of the Co1–Co2 pairs at 4.58 Å", "energy_meV_per_magnetic_atom": 12.3}, {"order": "spins opposed in none of the Co2–Co2 pairs at 2.51 Å, half at 2.75 Å and half of the Co1–Co2 pairs at 4.58 Å", "energy_meV_per_magnetic_atom": 16.9}, {"order": "spins opposed in all of the Co2–Co2 pairs at 2.51 Å, all at 2.75 Å and none of the Co1–Co2 pairs at 4.58 Å", "energy_meV_per_magnetic_atom": 90}]}, "ground_state": {"method": "r²SCAN", "program": "dft", "energy_above_hull_meV_per_atom": 42}, "notes_on_the_results": {"notes": ["By their coarse meshes of k-points, the list's energies can be several meV off.", "The polarisation is averaged over about 0.1 eV, and is negative since it favours the minority spin.", "This is the lowest state found from 17 collinear starts. The list's distances and energies, per Co, are from rougher runs with fewer k-points, on the structure relaxed from parallel spins. With the two compared states relaxed and with the full k-points, the best other state lies 12.2 meV per Co higher. The list leaves out further states, from +32 up."]}}